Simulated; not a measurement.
{"formula": "ScPd4Pt", "space_group": "Cmmm", "property": "electric field gradients and quadrupole couplings", "method": {"name": "r²SCAN", "program": "our DFT code", "known_error": "These runs use's own PAW data, which differ from the ground state's."}, "notes": ["The gradients are for atoms at rest. Vzz is the tensor's principal value of largest size. A coupling is the size of eQVzz/h, for the isotope's tabulated quadrupole moment Q (Stone, IAEA, INDC(NDS)-0833, 2021). A site's number counts its element's sites in the structure's order.", "Spin–orbit coupling is left out, which can move the gradients at and beside Pt. In our tests it moved some heavy elements' by next to nothing, and Bi's in Bi₂Se₃ by over half.", "We haven't compared a gradient at Pt with measurement, so the known error doesn't cover it."], "caution": "Some of these results are doubtful; see the notes after them.", "structure": {"cell": {"a": 3.947, "b": 11.785, "c": 3.991}, "sites": [["Sc", "2a", 0, 0, 0], ["Pd", "4i", 0, 0.335, 0], ["Pd", "4j", 0, 0.1681, 0.5], ["Pt", "2c", 0.5, 0, 0.5]], "relaxed_in": "r²SCAN", "starting_structure": "a calculated one from the Alexandria database"}, "values": {"sites": {"Sc": {"Vzz_1e21_V_per_m2": -0.58, "asymmetry": 0.14, "isotope": "45Sc", "quadrupole_coupling_size_MHz": 3.08, "highest_NQR_line_MHz": 0.658}, "Pd1": {"Vzz_1e21_V_per_m2": -3.49, "asymmetry": 0.46, "isotope": "105Pd", "quadrupole_coupling_size_MHz": 55.6, "highest_NQR_line_MHz": 16.1}, "Pd2": {"Vzz_1e21_V_per_m2": -3.25, "asymmetry": 0.97, "isotope": "105Pd", "quadrupole_coupling_size_MHz": 51.8, "highest_NQR_line_MHz": 13.8}, "Pt": {"Vzz_1e21_V_per_m2": -16.4, "asymmetry": 0.39, "Vzz_axis": "along b"}}}, "ground_state": {"method": "r²SCAN", "program": "our DFT code", "energy_above_hull_meV_per_atom": 0, "magnetic_order": "none"}, "notes_on_the_results": {"notes": ["By Löwdin's projections in our DFT code, Pt's d orbitals hold 9.05 electrons, and dxy + dx²−y² − (dxz + dyz)/2 − dz² is +0.03, with z along the axis of Vzz. These counts move charge from anions to cations, so they compare only between sites with like neighbours, and to about 0.03 electron. A positive imbalance makes Vzz more positive, but uneven p orbitals, which aren't counted, often outweigh it.", "The gradient at Pd1, Pd2 and Pt is what is left of large parts that cancel. In our repeats of gradients over 0.3 × 10²¹ V/m² that passed our other checks, our DFT code's and VASP's sizes differed by over a quarter at 3 of 36 sites of Pd.", "At Sc, Pd1 and Pd2, a coarser mesh of k-points may change the gradient by up to a quarter, or by 0.04 × 10²¹ V/m² where it is small.", "Where the asymmetry is near 1, Vzz's sign and axis say little."]}, "run_times": {"this_property": ["Our DFT code, r²SCAN single point with electric field gradients (6 atoms, 4,200 k-points): 2.6 min on 4 vCPUs (Intel Xeon).", "Our DFT code, r²SCAN single point with electric field gradients on a coarser k-mesh as a check (6 atoms, 2,112 k-points): 22 s on 4 vCPUs (AMD EPYC).", "Our DFT code, r²SCAN single point (6 atoms, 972 k-points): 32 s on 4 vCPUs (AMD EPYC).", "Together these used 14 vCPU-minutes."]}}